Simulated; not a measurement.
{"series": "The ions of MoCl(PMe3)ₙ, in the gas", "what_changes": "the number of PMe3 ligands, n", "about": "These values are gathered from the members' own records, and the series may have further members that aren't given here. A pair of members is compared in the methods that have both. The methods disagree on it if two put it in opposite orders, each by more than any stated margin, and it's otherwise too close to tell if one is within that margin. Signs are counted likewise. A percentage is null where the mean size is within the margin. Agreement between methods doesn't show that they're right.", "quantities": [{"quantity": "the vertical ionisation energy, in eV", "methods_and_checks": ["Single points in PySCF, in a triple-zeta basis with diffuse functions (quadruple zeta for CCSD(T)), on ωB97X-D3(BJ) structures, with a shared spin–orbit shift and, unless the value is vertical, zero-point energy. A member may never have been made. The check that follows covers only the members that are marked as within it. On 24 measured vertical ionisation energies of transition metals' compounds (d⁰ and d¹⁰ halides and oxides, metallocenes and two carbonyls), ωB97M-V is off by a mean of 0.22 eV (2.3%), which passes the limit of 5% that was set beforehand, as do its trends."], "members": [{"member": "MoCl", "ωB97M-V": 8.03, "PBE0-D3(BJ)": 8.19, "r²SCAN-D4": 8.35, "B2GP-PLYP-D3(BJ)": 8.07, "CCSD(T)": 8.17}, {"member": "MoCl(PMe3)", "ωB97M-V": 7.09, "PBE0-D3(BJ)": 7.21, "r²SCAN-D4": 7.38, "B2GP-PLYP-D3(BJ)": 7.18, "CCSD(T)": 7.31}, {"member": "MoCl(PMe3)2", "ωB97M-V": 5.55, "PBE0-D3(BJ)": 5.41, "r²SCAN-D4": 5.41, "B2GP-PLYP-D3(BJ)": 5.58}], "agreement": {"margin": 0.05, "all methods": {"on_each_member's_sign": {"agree": 3, "disagree": 0}, "on_each_pair's_order": {"agree": 3, "disagree": 0}}, "PBE0-D3(BJ) against ωB97M-V": {"on_each_member's_sign": {"agree": 3, "disagree": 0}, "on_each_pair's_order": {"agree": 3, "disagree": 0}, "mean_difference": 0.0467, "mean_absolute_difference_as_percent_of_the_mean_size": 2.0, "mean_absolute_difference_in_changes_between_members_as_percent_of_their_mean_size": 12.1}, "r²SCAN-D4 against ωB97M-V": {"on_each_member's_sign": {"agree": 3, "disagree": 0}, "on_each_pair's_order": {"agree": 3, "disagree": 0}, "mean_difference": 0.157, "mean_absolute_difference_as_percent_of_the_mean_size": 3.6, "mean_absolute_difference_in_changes_between_members_as_percent_of_their_mean_size": 18.5}, "B2GP-PLYP-D3(BJ) against ωB97M-V": {"on_each_member's_sign": {"agree": 3, "disagree": 0}, "on_each_pair's_order": {"agree": 3, "disagree": 0}, "mean_difference": 0.0533, "mean_absolute_difference_as_percent_of_the_mean_size": 0.8, "mean_absolute_difference_in_changes_between_members_as_percent_of_their_mean_size": 2.4}, "CCSD(T) against ωB97M-V": {"on_each_member's_sign": {"agree": 2, "disagree": 0}, "on_each_pair's_order": {"agree": 1, "disagree": 0}, "mean_difference": 0.18, "mean_absolute_difference_as_percent_of_the_mean_size": 2.4, "mean_absolute_difference_in_changes_between_members_as_percent_of_their_mean_size": 8.5}}}, {"quantity": "the adiabatic ionisation energy, in eV", "methods_and_checks": ["Single points in PySCF, in a triple-zeta basis with diffuse functions (quadruple zeta for CCSD(T)), on ωB97X-D3(BJ) structures, with a shared spin–orbit shift and, unless the value is vertical, zero-point energy. A member may never have been made. Each ion has the lowest form that any start reached. Other isomers weren't searched for, and may lie lower. The check that follows covers only the members that are marked as within it. On 23 measured adiabatic ionisation energies of transition metals' compounds (small oxides, carbonyls, Cp compounds and three monofluorides), ωB97M-V is off by a mean of 0.22 eV (2.9%), which passes the limit of 5% that was set beforehand, as do its trends."], "members": [{"member": "MoCl", "ωB97M-V": 7.99, "PBE0-D3(BJ)": 8.14, "r²SCAN-D4": 8.31, "B2GP-PLYP-D3(BJ)": 8.03, "CCSD(T)": 8.14}, {"member": "MoCl(PMe3)", "ωB97M-V": 6.41, "PBE0-D3(BJ)": 6.41, "r²SCAN-D4": 6.43, "B2GP-PLYP-D3(BJ)": 6.4, "CCSD(T)": 6.57}, {"member": "MoCl(PMe3)2", "ωB97M-V": 5.15, "PBE0-D3(BJ)": 5.06, "r²SCAN-D4": 5.1, "B2GP-PLYP-D3(BJ)": 5.23}], "agreement": {"margin": 0.05, "all methods": {"on_each_member's_sign": {"agree": 3, "disagree": 0}, "on_each_pair's_order": {"agree": 3, "disagree": 0}}, "PBE0-D3(BJ) against ωB97M-V": {"on_each_member's_sign": {"agree": 3, "disagree": 0}, "on_each_pair's_order": {"agree": 3, "disagree": 0}, "mean_difference": 0.02, "mean_absolute_difference_as_percent_of_the_mean_size": 1.2, "mean_absolute_difference_in_changes_between_members_as_percent_of_their_mean_size": 8.5}, "r²SCAN-D4 against ωB97M-V": {"on_each_member's_sign": {"agree": 3, "disagree": 0}, "on_each_pair's_order": {"agree": 3, "disagree": 0}, "mean_difference": 0.0967, "mean_absolute_difference_as_percent_of_the_mean_size": 2.0, "mean_absolute_difference_in_changes_between_members_as_percent_of_their_mean_size": 13.0}, "B2GP-PLYP-D3(BJ) against ωB97M-V": {"on_each_member's_sign": {"agree": 3, "disagree": 0}, "on_each_pair's_order": {"agree": 3, "disagree": 0}, "mean_difference": 0.0367, "mean_absolute_difference_as_percent_of_the_mean_size": 0.7, "mean_absolute_difference_in_changes_between_members_as_percent_of_their_mean_size": 3.2}, "CCSD(T) against ωB97M-V": {"on_each_member's_sign": {"agree": 2, "disagree": 0}, "on_each_pair's_order": {"agree": 1, "disagree": 0}, "mean_difference": 0.155, "mean_absolute_difference_as_percent_of_the_mean_size": 2.2, "mean_absolute_difference_in_changes_between_members_as_percent_of_their_mean_size": 0.6}}}, {"quantity": "the adiabatic electron affinity, in eV", "methods_and_checks": ["Single points in PySCF, in a triple-zeta basis with diffuse functions (quadruple zeta for CCSD(T)), on ωB97X-D3(BJ) structures, with a shared spin–orbit shift and, unless the value is vertical, zero-point energy. A member may never have been made. Each ion has the lowest form that any start reached. Other isomers weren't searched for, and may lie lower. The check that follows covers only the members that are marked as within it. On 36 measured adiabatic electron affinities of transition metals' compounds (mostly oxides and carbonyls, with only two halides), ωB97M-V is off by a mean of 0.20 eV (9.8%), which passes the limit of 12% that was set beforehand, as do its trends."], "members": [{"member": "MoCl", "note": "The quintet of MoCl⁻ lies too close to its septet to be sure of its spin.", "ωB97M-V": 1.12, "PBE0-D3(BJ)": 1.14, "r²SCAN-D4": 1.17, "B2GP-PLYP-D3(BJ)": 1.08, "CCSD(T)": 1.23}, {"member": "MoCl(PMe3)", "note": "In the reference determinant of B2GP-PLYP-D3(BJ), MoCl(PMe3)⁻ is a mixture of spins (⟨S²⟩ is 6.79, against 6.00 for a pure quintet), which makes B2GP-PLYP-D3(BJ) less sure. In B2GP-PLYP-D3(BJ), MoCl(PMe3)⁻ slid away from the electronic state that it started in.", "ωB97M-V": 0.48, "PBE0-D3(BJ)": 0.25, "r²SCAN-D4": 0.26, "B2GP-PLYP-D3(BJ)": 0.16, "CCSD(T)": 0.48}, {"member": "MoCl(PMe3)2", "ωB97M-V": 0.4, "PBE0-D3(BJ)": 0.44, "r²SCAN-D4": 0.58, "B2GP-PLYP-D3(BJ)": 0.74}], "agreement": {"margin": 0.05, "all methods": {"on_each_member's_sign": {"agree": 3, "disagree": 0}, "on_each_pair's_order": {"agree": 2, "disagree": 1}}, "PBE0-D3(BJ) against ωB97M-V": {"on_each_member's_sign": {"agree": 3, "disagree": 0}, "on_each_pair's_order": {"agree": 2, "disagree": 1}, "mean_difference": -0.0567, "mean_absolute_difference_as_percent_of_the_mean_size": 14.5, "mean_absolute_difference_in_changes_between_members_as_percent_of_their_mean_size": 37.5}, "r²SCAN-D4 against ωB97M-V": {"on_each_member's_sign": {"agree": 3, "disagree": 0}, "on_each_pair's_order": {"agree": 2, "disagree": 1}, "mean_difference": 0.00333, "mean_absolute_difference_as_percent_of_the_mean_size": 22.5, "mean_absolute_difference_in_changes_between_members_as_percent_of_their_mean_size": 55.6}, "B2GP-PLYP-D3(BJ) against ωB97M-V": {"on_each_member's_sign": {"agree": 3, "disagree": 0}, "on_each_pair's_order": {"agree": 2, "disagree": 1}, "mean_difference": -0.00667, "mean_absolute_difference_as_percent_of_the_mean_size": 35.0, "mean_absolute_difference_in_changes_between_members_as_percent_of_their_mean_size": 91.7}, "CCSD(T) against ωB97M-V": {"on_each_member's_sign": {"agree": 2, "disagree": 0}, "on_each_pair's_order": {"agree": 1, "disagree": 0}, "mean_difference": 0.055, "mean_absolute_difference_as_percent_of_the_mean_size": 6.9, "mean_absolute_difference_in_changes_between_members_as_percent_of_their_mean_size": 17.2}}}, {"quantity": "the peak of the total cross section for ionisation by electrons, in Å²", "methods_and_checks": ["The binary-encounter-Bethe (BEB) model, on PySCF's Hartree–Fock orbitals with its threshold moved to DFT's ionisation energy, or on G₀W₀'s levels from ωB97X-D3(BJ). Both have core potentials beyond Ne. On 1 measured peak cross section of a transition metal's compound, BEB on Hartree–Fock's levels is off by 0.30 Å² (2.0%), but that is too few to judge."], "members": [{"member": "MoCl", "BEB on Hartree–Fock's levels": 9.2, "BEB on G₀W₀'s levels": 10.6}, {"member": "MoCl(PMe3)", "BEB on Hartree–Fock's levels": 21.0, "BEB on G₀W₀'s levels": 24.4}, {"member": "MoCl(PMe3)2", "BEB on Hartree–Fock's levels": 33.8, "BEB on G₀W₀'s levels": 40.0}], "agreement": {"BEB on G₀W₀'s levels against BEB on Hartree–Fock's levels": {"on_each_member's_sign": {"agree": 3, "disagree": 0}, "on_each_pair's_order": {"agree": 3, "disagree": 0}, "mean_difference": 3.67, "mean_absolute_difference_as_percent_of_the_mean_size": 17.2, "mean_absolute_difference_in_changes_between_members_as_percent_of_their_mean_size": 19.5}}}, {"quantity": "the mean static electronic polarisability, in Å³", "methods_and_checks": ["ωB97M-V without its VV10 term, in PySCF, with all electrons in x2c-TZVPPall and diffuse functions. The polarisability is the electronic part alone, from the dipole in small static fields. The check that follows covers only the members that are marked as within it. On 16 measured polarisabilities (of hydrides, halides, three metallocenes and OsO4), ωB97M-V is off by a mean of 0.31 Å³ (3.6%), which passes the limit of 6% that was set beforehand, as do its trends."], "members": [{"member": "MoCl", "ωB97M-V": 10.2}, {"member": "MoCl(PMe3)", "ωB97M-V": 19.4}, {"member": "MoCl(PMe3)2", "ωB97M-V": 29.3}]}]}